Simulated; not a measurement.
{"formula": "Tl2Hg2PdCl8", "space_group": "C2/m", "property": "large polarons", "method": {"name": "r²SCAN+rVV10, by Fröhlich's model and Feynman's solution of it, from the band masses, the Born charges and the vibrations at Γ, with the response to a field in r²SCAN", "program": "dft", "known_error": "In our tests on six simple semiconductors and halides, the electrons' coupling lay within 20% of the value that follows from measurements in five (listed by Devreese, arXiv:cond-mat/0004497) and was half of it in CuCl (whose measured phonon we took from memory), and holes, edges of d or f bands and compounds of Pb, Bi or Po weren't tested."}, "notes": ["Spin–orbit coupling is left out. Where an edge is made of the levels of Tl or Hg, other than s levels, it can change that carrier's mass severalfold, and the other values change with the mass.", "Masses are in electron masses, at the polar phonons' energy from each band edge, and α is the Fröhlich coupling. The model leaves out short-range forces, which can trap a carrier whatever its α.", "Here k is in the reciprocal vectors of the cell that is given.", "The remaining notes are on the crystal's structure and ground state.", "In our tests on compounds of Rh, Ir, Pd, Pt or Au with oxygen or a halogen, the gap in r²SCAN+rVV10 was typically 30 to 50% narrower than HSE06's, which may itself be too wide."], "structure": {"cell": {"a": 11.287, "b": 6.633, "c": 9.571, "beta": 108.74}, "sites": [["Tl", "4i", 0.3983, 0, 0.1663], ["Hg", "4i", 0.134, 0, 0.4029], ["Pd", "2a", 0, 0, 0], ["Cl", "4i", 0.0849, 0, 0.6959], ["Cl", "4i", 0.3517, 0, 0.5068], ["Cl", "8j", 0.138, 0.2431, 0.1305]], "relaxed_in": "r²SCAN+rVV10", "starting_structure": "a measured one from the Crystallography Open Database"}, "values": {"electron_frohlich_coupling": 8.29, "electron_polaron_binding_meV": null, "electron_polaron_mass_m_e": null, "hole_frohlich_coupling": null, "hole_polaron_binding_meV": null, "hole_polaron_mass_m_e": null, "mean_longitudinal_polar_phonon_meV": 14}, "ground_state": {"method": "r²SCAN+rVV10", "program": "dft", "energy_above_hull_meV_per_atom": 0, "magnetic_order": "none"}, "notes_on_the_results": {"notes": ["ε∞ is 4.12 and ε₀ is 12.1, and 1/ε∞ − 1/ε₀, as a mean over directions, is 0.159. The longitudinal polar modes that screen most lie between 10 and 24 meV.", "Electrons, at a point near k = (0, 0.48, 0.47): the conductivity mass is 2.1, and α uses ⟨√m⟩² = 2.7. Summed over the polar modes, α is 8.29, and with a mean phonon of 15 meV the length √(ħ/2mω) is 9.7 Å. The polaron is bound by 150 meV, and its mass is 190. With the band's anisotropy, the coupling adds to the polaron's mass, to first order, as α = 12.02 would in a round band. By direction and band, the masses run from about 0.91 to 37 or more, so one mass stands for them only roughly. The polaron's binding and mass count as no value, since so strongly coupled a carrier may well trap itself and hop, which a large polaron's model doesn't describe.", "Holes, at the zone-boundary point k = (1, 0, −0.5): the conductivity mass is 1.5, and α uses ⟨√m⟩² = 1.8. Summed over the polar modes, α is 6.86, and with a mean phonon of 14 meV the length √(ħ/2mω) is 12.1 Å. The polaron is bound by 113 meV, and its mass is 28. With the band's anisotropy, the coupling adds to the polaron's mass, to first order, as α = 8.78 would in a round band. By direction and band, the masses run from about 0.63 to 4.2 or more, so one mass stands for them only roughly. The polaron's binding and mass are unsure, since so strongly coupled a carrier may well trap itself and hop, which a large polaron's model doesn't describe. None of these numbers for the holes counts as a value, since in r²SCAN+rVV10 another valley at the zone-boundary point k = (1, 0, 0), or a flat stretch of the band, lies within 0.05 eV of their edge, and the model leaves that out.", "Each band within 0.12 eV of an edge is calculated out to 0.4 Å⁻¹ from it, and interpolated smoothly between the calculated directions. The conductivity mass is from the carriers' mean squared speed in those bands, by Boltzmann's weights. Their kT is set to two fifths of the phonons' energy, so that a parabolic band's current would be carried at that energy.", "For the coupling and the range of masses, a band is taken as a parabola in each direction, which understates α and the polaron's mass where it flattens further out. Where it doesn't reach the phonons' energy, the parabola is fitted where it comes nearest to that, and is rough. In the coupling, a split-off band counts by its Boltzmann factor at 300 K, or is left out if it's over 0.04 eV away and flat in some direction. A polaron's mass is the conductivity mass times the factor that Feynman's whole solution gives for the ellipsoid that best fits its band."]}, "run_times": {"this_property": ["r²SCAN+rVV10 finite-difference Γ-point phonons with their ground state (13 atoms, 48 k-points): 97 s on 16 vCPUs (AMD EPYC).", "r²SCAN DFPT permittivity and Born charges with their ground state (13 atoms, 48 k-points, further k-points of its own for the field's response): 27 s on 16 vCPUs (AMD EPYC).", "r²SCAN+rVV10 single point with band energies, 4 runs (13 atoms, 30 k-points): from 5 s (bands at 35 k-points) to 29 s (bands at 393 k-points) on 16 vCPUs (AMD EPYC), summing to 55 s.", "r²SCAN+rVV10 single point with band energies, 2 runs (13 atoms, 30 k-points): 11 s (bands at 2 k-points) and 15 s (bands at 1 k-point) on 4 vCPUs (AMD EPYC).", "Together these used 49 vCPU-minutes."]}}